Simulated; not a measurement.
{"formula": "AgAuSb4", "space_group": "P2/m", "property": "optical response and colour of a metal", "method": {"name": "r²SCAN+rVV10", "program": "dft", "known_error": "In our tests on 21 metals, its reflectance near 633 nm missed the measured one by 4 percentage points in the median, but by 19 to 28 in copper, TiN and AuAl₂, and in an earlier test by 38 in VN."}, "notes": ["The spectrum is that of independent particles, without local fields or spin–orbit coupling. The free electrons' damping isn't calculated, but taken as 0.1 eV. The transitions between bands are smeared by 0.1 eV, and their lifetimes, which would smooth peaks and dips, are left out.", "A reflectance is a flat surface's at normal incidence, and the colour is that of its mirror reflection in daylight. They and ε are means over polarisations. The film is free-standing and has that mean ε, and the sunlight is AM1.5G. The sphere is far smaller than the wavelength, and a value for a range is a mean over photon energy.", "The lowest plasmon is taken as the first energy at which ε₁ rises through zero with an ε₂ under 2, or under 5 if that zero is sharp. The strongest peak of energy loss can lie far higher. Over 8 eV ε₁ often grazes zero, so the plasmon can be many eV wide, and another zero could have counted. Its energy hasn't been tested against measurement."], "values": {"unscreened_plasma_energy_of_free_electrons_eV": 7.44, "least_unscreened_plasma_energy_over_polarisations_eV": 7.09, "polarisation_of_plasmon_and_onset": "none, as they are those of the mean ε", "lowest_plasmon_eV": 15.61, "interband_onset_eV": null, "reflectance_percent": {"450 nm": 84, "550 nm": 82, "633 nm": 81, "650 nm": 81}, "permittivity_at_633_nm": {"ε1": -35, "ε2": 31}, "interband_ε2": {"0.5 eV": 106, "0.75 eV": 56, "1 eV": 46, "1.25 eV": 56, "1.5 eV": 56, "2 eV": 29, "3 eV": 7.0, "5 eV": 2.2}, "plasmonic_quality_−ε1/ε2_at_633_nm": 1.1, "colour_CIELAB": {"L*": 93, "a*": 0, "b*": -1, "C*": 1}, "sunlight_absorbed_by_an_opaque_piece_percent": 19, "daylight_through_a_10_nm_film_percent": 11, "width_of_hyperbolic_range_eV": 0.0, "absorption_of_a_small_sphere_in_water_um2_per_um3": {"400 to 700 nm": 5.7, "700 to 1350 nm": 2.1}, "mean_interband_ε2_from_800_to_2500_nm": 59}, "structure": {"cell": {"a": 5.114, "b": 4.101, "c": 7.087, "beta": 89.99}, "sites": [["Ag", "1a", 0, 0, 0], ["Au", "1f", 0, 0.5, 0.5], ["Sb", "2m", 0.3175, 0, 0.6632], ["Sb", "2n", 0.3171, 0.5, 0.1722]], "relaxed_in": "r²SCAN+rVV10", "starting_structure": "a calculated one from the Open Quantum Materials Database"}, "ground_state": {"method": "r²SCAN+rVV10", "program": "dft", "energy_above_hull_meV_per_atom": 87, "magnetic_order": "none"}, "notes_on_the_results": {"notes": ["The free electrons' plasma energy is 7.44 eV (7.6 along b, 7.6 at 14° from c and 7.1 at 14° from a). With the transitions between bands, the lowest plasmon lies at 15.61 eV, where the mean ε₁ rises through zero and ε₂, with the free electrons' part, is 0.59.", "Up to 8 eV, the mean ε₂ of the transitions between bands has local peaks of 3.4 at 5.6 eV and 4.0 at 7.0 eV. It is already over 1 at 0.3 eV, the lowest energy that is looked at, so no onset is given. A clear window, in which it stays under 1 just above the plasmon, is looked for only where the plasmon lies under 5 eV.", "At 633 nm, depending on the polarisation, the reflectance runs from 80 to 83%, a contrast of 3 points.", "Between 0.5 and 5 eV, a small sphere of it in water absorbs with its most prominent peak at 4.88 eV, where its cross-section for each volume is 239 μm² per μm³ and ε is −3.6 + 2.1i. The sphere's plasmon needs ε₁ near −3.5 and a small ε₂."]}, "run_times": {"this_property": ["r²SCAN+rVV10 single point with independent-particle optics (6 atoms, 420 k-points, 210-point k-mesh for the optics, 93 bands, k·p interpolation between the k-points): 2.4 min on 4 vCPUs (Intel Xeon)."]}}